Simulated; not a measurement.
{"step": "Si–H + NH₃ → Si–NH₂ + H₂", "site": "a dangling bond on Si, backed by two Si and one O", "place": "0.6 Å into the Si from interface 1, the upper (001) face of Si under SiO₂", "stack": "HfO₂/SiO₂ on Si(001)", "series": ["a molecule that takes the H off one passivated site (at H102, a dangling bond on Si, backed by two Si and one O) in a stack of HfO₂/SiO₂ on Si(001), by the molecule", "the step X–H + NH₃ → X–NH₂ + H₂ (X is the site's own atom), at the dangling bonds in a stack of HfO₂/SiO₂ on Si(001)", "X–H + NH₃ → X–NH₂ + H₂ (X is the site's own atom), at the dangling bond that H102 leaves in a stack of HfO₂/SiO₂ on Si(001), and in stacks of the same bonding, by the channel's share of Ge"], "model": "The clean cell has 289 atoms and is 10.9 × 10.9 Å in the plane. It repeats 16 Å of Si, 6 Å of amorphous SiO₂, 10 Å of amorphous HfO₂ and 6 Å of amorphous SiO₂, with no vacuum. The cell is a periodic stack of 16 Å of Si(001), at its own r²SCAN lattice in the plane, and 10 Å of amorphous HfO₂, of about 9.5 g/cm³, with 6 Å of amorphous SiO₂ between them on each side. The channel's two faces have 24 Si–O and 4 Si–H bonds, and 2 Si–Si between their own atoms. The film has just enough oxygen to close every shell. The learned potentials NEP89 and PET-MAD melted the film and cooled it over about 160 ps, with restraints that kept the faces' chosen bonds, the layers and a small dipole, and kept it from crystallising. It was chosen from several such quenches for a clean gap and a weak field in the channel, in r²SCAN. r²SCAN made and undid 24 defects in it, to let it settle, and relaxed its atoms and its period. A real interface has many local structures, and this is only one model.", "method": "Plane-wave PAW DFT in our DFT code, with waves that fade out about a cutoff of 510 eV and end at 561, the one k-point (¼, ¼, ¼) and 0.01 eV of Gaussian smearing. A model of springs sketched routes for this step, with its possible partners and the sides from which they meet. A learned potential followed those, and proposed 2 routes. The meta-GGA r²SCAN took a single point at each one's top, and relaxed the ends of each, with all atoms free in a fixed lattice. It ran a climbing-image nudged elastic band of five inner images on 2 of them, and the one with about the lowest top is given, with a preference for the named bonds and for low ends. The screened hybrid HSE06 then relaxed that route's ends and band again. The values in the double range-separated hybrid HISS are single points on HSE06's structures. The values in r²SCAN+rVV10 and the GGA RPBE are single points on r²SCAN's structures. The periodic images of each stage's fitted dipole are removed by this study's own model of layered dielectrics. Every functional's start, top and end were solved with a search for lower electronic states. This is one step at one site of one model, and another mechanism can be lower. The energies have no vibrations, tunnelling or temperature.", "known_errors": "Against 10 measured activation energies of H₂'s reaction with dangling bonds and of the H's loss, with zero-point terms, HSE06 was 0.35 eV off on average (16% of their size). That missed our marks, but beat predicting no change between like cases. The others' mean misses were: HISS 0.36 eV (17%), r²SCAN 0.39 eV (18%). At the Si and Ge of a channel, its barriers counted from H₂ in the gas were on average 0.33 eV too low (21%), and its energies to free an H atom 0.48 eV too high (18%). Some of the measured barriers count from H₂ dissolved in the oxide, which could move that first error by 0.1 eV (6%) either way. Those are all in Si, SiGe, SiC or SiO₂, and no other material's, passivant's or step's energy was checked. In 162 cases drawn at random, a wider search from another seed found a top over 0.1 eV lower in r²SCAN for 11, by up to 1.05 eV (65% of its barrier). In 124 cases, VASP's r²SCAN barrier on the same structures differed by 0.01 eV on average (0.9%).", "notes": ["In r²SCAN the program warned that an end may lie above its minimum, which would make the barrier from it too low."], "conventions": "The reaction energy is the end's less the start's. Each is this route's own local minimum, with the reactants or the products side by side, and their lowest form can lie well under it. Atoms keep their numbers in the clean stack, but for added ones and the site's own H, which follow those, and z runs across the layers. Each near atom is given in one periodic image, so a bond may cross the cell's edge. An IAO charge is an atom's charge in our DFT code's intrinsic atomic orbitals.", "bonds_in_HSE06": {"broken": ["Si91–H290", "N291–H294"], "formed": ["Si91–N291", "H290–H294"]}, "barrier_eV": {"HSE06": 1.43, "HISS": 1.72, "r²SCAN": 1.4, "r²SCAN+rVV10": 1.39, "RPBE": 1.12}, "reverse_barrier_eV": {"HSE06": 1.45, "HISS": 1.71, "r²SCAN": 1.46, "r²SCAN+rVV10": 1.46, "RPBE": 1.2}, "reaction_energy_eV": {"HSE06": -0.02, "HISS": 0.01, "r²SCAN": -0.06, "r²SCAN+rVV10": -0.08, "RPBE": -0.08}, "eV over the neutral passivated site alone and NH₃ in the gas": {"start": {"HSE06": 0.62, "HISS": 0.52, "r²SCAN": 0.4, "r²SCAN+rVV10": 0.15, "RPBE": 1.25}, "top": {"HSE06": 2.05, "HISS": 2.24, "r²SCAN": 1.8, "r²SCAN+rVV10": 1.53, "RPBE": 2.37}, "end": {"HSE06": 0.61, "HISS": 0.53, "r²SCAN": 0.34, "r²SCAN+rVV10": 0.07, "RPBE": 1.17}}, "agreement_of_the_functionals": {"spread_of_the_barrier": "0.60 eV, or 42% of HSE06's barrier", "all_give_the_reaction_energy_one_sign": false}, "paths": {"HSE06": {"distance_along_it_angstrom": [0.0, 2.08, 4.54, 7.0, 9.13, 10.99, 12.73], "uncorrected_energy_eV": [0.0, 0.33, 0.82, 0.76, 1.44, 0.64, -0.02], "lengths_angstrom": {"Si91–H290": [1.46, 1.45, 1.46, 2.8, 2.04, 2.8, 3.24], "Si91–N291": [3.58, 3.03, 2.05, 1.89, 1.9, 1.89, 1.71], "H290–H294": [1.89, 2.16, 2.93, 4.17, 2.44, 1.72, 0.74], "N291–H294": [1.01, 1.01, 1.01, 1.02, 1.02, 1.03, 2.14]}}, "r²SCAN": {"distance_along_it_angstrom": [0.0, 1.27, 4.62, 7.82, 9.33, 11.11, 12.79], "uncorrected_energy_eV": [0.0, 0.08, 0.46, 1.16, 1.41, 0.66, -0.06], "lengths_angstrom": {"Si91–H290": [1.46, 1.47, 1.45, 2.07, 2.02, 2.79, 3.24], "Si91–N291": [3.58, 3.88, 2.83, 1.89, 1.9, 1.9, 1.72], "H290–H294": [1.9, 2.3, 2.29, 3.38, 2.4, 1.65, 0.74], "N291–H294": [1.01, 1.01, 1.01, 1.02, 1.02, 1.03, 2.15]}}}, "hydrogen's_vibrations_in_r²SCAN": {"moving_atoms_with_all_others_held": ["H290", "H294"], "harmonic_modes_per_cm": {"start": [640, 775, 812, 1257, 2364, 3456], "top": ["252i", 939, 1001, 1158, 1519, 3337], "end": [439, 479, 570, 586, 686, 4369]}, "zero_point_energy_to_add_eV": {"barrier": {"H": -0.084, "D": -0.059}, "reverse_barrier": {"H": 0.051, "D": 0.036}, "reaction_energy": {"H": -0.135, "D": -0.095}}}, "rates": {"about": "Estimates as (kT/h) exp(−barrier/kT), with any zero-point term above, and with no entropy or tunnelling. They are for atoms that already lie as at that end, so the supply of a reactant isn't in them. A barrier under 0.15 eV has none, nor has a path with no top between its ends, or an end that is held or that lies over a dip. The isotope ratio is from the harmonic partition functions of the modes above. An error of 0.1 eV is a factor of 18 at 125 °C, and of 6 at 400 °C.", "forward at 125 °C": {"log10_per_second": {"HSE06": -4.1, "HISS": -7.8, "r²SCAN": -3.7, "r²SCAN+rVV10": -3.6, "RPBE": -0.2}, "spread_in_decades": 7.6, "rate_over_that_with_D_for_every_moving_H": 2.4}, "forward at 400 °C": {"log10_per_second": {"HSE06": 3.1, "HISS": 0.9, "r²SCAN": 3.3, "r²SCAN+rVV10": 3.4, "RPBE": 5.4}, "spread_in_decades": 4.5, "rate_over_that_with_D_for_every_moving_H": 1.8}, "reverse at 125 °C": {"log10_per_second": {"HSE06": -6.1, "HISS": -9.4, "r²SCAN": -6.2, "r²SCAN+rVV10": -6.2, "RPBE": -2.9}, "spread_in_decades": 6.5, "rate_over_that_with_D_for_every_moving_H": 1.1}, "reverse at 400 °C": {"log10_per_second": {"HSE06": 1.9, "HISS": 0.0, "r²SCAN": 1.8, "r²SCAN+rVV10": 1.8, "RPBE": 3.8}, "spread_in_decades": 3.8, "rate_over_that_with_D_for_every_moving_H": 1.4}}, "electrons_in_HSE06": {"gap of Si, eV": 1.13, "start": {"iao_charges": {"H290": -0.12, "N291": -0.82, "H292": 0.3, "H293": 0.28, "H294": 0.29, "Si91": 0.68}}, "top": {"iao_charges": {"H290": -0.19, "N291": -0.68, "H292": 0.34, "H293": 0.34, "H294": 0.33, "Si91": 0.74}, "localised orbitals over the valence edge of Si": [{"eV": 0.68, "spin": "both", "filling": 1.0, "largest_shares": {"Si91": 0.13, "H290": 0.11, "Si96": 0.09, "Si88": 0.08}}]}, "end": {"iao_charges": {"H290": -0.01, "N291": -0.91, "H292": 0.3, "H293": 0.3, "H294": 0.02, "Si91": 0.94}}}, "ends_in_HSE06": {"start": [{"atom": "H290", "bonds_angstrom": {"Si91": 1.459}}, {"atom": "N291", "bonds_angstrom": {"H293": 1.008, "H292": 1.009, "H294": 1.009}, "bond_angles_degrees": [107.4, 107.6, 109.2]}, {"atom": "H292", "bonds_angstrom": {"N291": 1.009}}, {"atom": "H293", "bonds_angstrom": {"N291": 1.008}}, {"atom": "H294", "bonds_angstrom": {"N291": 1.009}}, {"atom": "Si91", "bonds_angstrom": {"H290": 1.459, "O97": 1.653, "Si81": 2.312, "Si88": 2.316}, "bond_angles_degrees": [107.5, 107.9, 108.7, 109.1, 109.5, 113.9]}], "end": [{"atom": "H290", "bonds_angstrom": {"H294": 0.744}}, {"atom": "N291", "bonds_angstrom": {"H293": 1.006, "H292": 1.008, "Si91": 1.713}, "bond_angles_degrees": [110.2, 116.6, 124.9]}, {"atom": "H292", "bonds_angstrom": {"N291": 1.008}}, {"atom": "H293", "bonds_angstrom": {"N291": 1.006}}, {"atom": "H294", "bonds_angstrom": {"H290": 0.744}}, {"atom": "Si91", "bonds_angstrom": {"O97": 1.67, "N291": 1.713, "Si81": 2.3, "Si88": 2.334}, "bond_angles_degrees": [97.5, 105.1, 108.4, 110.9, 114.8, 120.4]}]}, "near_atoms_in_HSE06_angstrom": {"start": {"H294": [0.3, -0.16, 1.63], "N291": [1.18, -0.3, 1.16], "H293": [1.27, -1.28, 0.93], "H292": [1.91, -0.07, 1.81], "O103": [0.96, 2.28, 1.09], "H290": [-0.95, -1.0, 0.5], "Si91": [-1.64, -1.62, -0.63], "Si92": [1.68, 2.05, -0.4], "Si84": [2.65, 0.17, -1.55], "Si88": [-2.79, 0.05, -1.75], "O205": [-1.22, 1.45, 2.46], "Si275": [-0.37, 2.72, 1.91], "Si83": [0.04, 2.83, -1.87], "O129": [-2.42, -0.87, 2.4], "Si81": [-0.08, -2.72, -1.94], "Si75": [-1.39, 1.41, -3.07], "O97": [-2.73, -2.71, -0.03], "O101": [1.44, -3.46, 0.77], "O272": [-0.5, -2.8, 2.47], "Si175": [-2.67, 0.73, 2.54], "O100": [-1.38, 3.57, 0.96], "O106": [3.65, -1.52, 1.08], "O107": [-3.58, 1.28, 1.31], "Si119": [1.0, -3.43, 2.33], "Si217": [-1.96, -2.3, 3.03], "Si95": [4.27, -1.03, -0.34], "Si90": [1.01, -4.26, -0.59], "Si96": [-4.25, 1.07, -0.19], "Si89": [-1.09, 4.32, -0.48], "O236": [2.27, -2.64, 3.0], "Si160": [3.77, -2.21, 2.52], "Si94": [-3.82, -3.83, -0.5], "O169": [4.35, -1.24, 3.67]}, "top, those over 0.1 Å from the start": {"H294": [0.0, 0.0, 0.0], "N291": [-0.31, -0.91, 0.33], "H293": [-0.75, -0.76, 1.23], "H292": [0.52, -1.5, 0.46], "O103": [0.86, 1.88, 1.03], "H290": [-2.43, -0.13, -0.05], "Si91": [-1.48, -1.71, -0.93], "Si88": [-2.74, 0.11, -1.61], "O205": [-1.27, 1.51, 2.56], "Si275": [-0.32, 2.62, 1.89], "Si81": [0.08, -2.89, -2.07], "O97": [-2.51, -2.68, -0.05], "O101": [1.38, -3.38, 0.77], "O100": [-1.29, 3.51, 0.92], "O106": [3.52, -1.36, 1.09], "O107": [-3.64, 1.39, 1.36], "Si96": [-4.3, 1.18, -0.17], "Si160": [3.73, -2.12, 2.49], "Si94": [-3.69, -3.77, -0.47]}, "end, those over 0.1 Å from the start": {"H294": [-1.04, 1.07, -0.12], "N291": [-0.29, -0.88, 0.36], "H293": [-0.48, -0.35, 1.19], "H292": [0.58, -1.38, 0.45], "O103": [0.94, 1.98, 1.1], "H290": [-1.58, 1.57, -0.01], "Si91": [-1.48, -1.61, -0.63], "O205": [-1.26, 1.5, 2.57], "Si275": [-0.29, 2.65, 1.94], "O97": [-2.58, -2.69, 0.01], "O100": [-1.25, 3.59, 1.01], "O106": [3.49, -1.38, 1.09], "Si160": [3.71, -2.13, 2.5], "Si94": [-3.73, -3.79, -0.44]}}, "other_routes_in_r²SCAN": ["Its top lies 0.08 eV under the given one's, and in it N291–H294 doesn't change as named, Si75–H290 also forms and H290–H294 doesn't change as named."], "run_times": ["r²SCAN relaxation in our DFT code (289 atoms): 156 s on 16 vCPUs (AMD EPYC).", "r²SCAN single point with a search for lower states in our DFT code (289 atoms): 184 s on 32 vCPUs (AMD EPYC).", "sketches of the reaction's routes from a model of springs: 3 s on 2 vCPUs (Intel Xeon).", "searches for saddles and their ends with a learned potential, and not DFT (293 atoms): 161 s on one shared H100.", "r²SCAN single point in our DFT code, 2 runs (293 atoms): 181 to 400 s each on 16 vCPUs (Intel Xeon).", "r²SCAN relaxation of a reaction's end in our DFT code, 4 runs (293 atoms): 262 to 538 s each on 16 vCPUs (AMD EPYC, Intel Xeon).", "r²SCAN elastic band in our DFT code, 2 runs (293 atoms): 1,506 to 3,292 s each on 32 vCPUs (AMD EPYC, Intel Xeon).", "r²SCAN single point with a search for lower states in our DFT code, 3 runs (293 atoms): 20 to 32 s each on one H100.", "HSE06 relaxation in our DFT code (289 atoms): 481 s on 32 vCPUs (AMD EPYC).", "HSE06 single point with a search for lower states in our DFT code, 4 runs (289 to 293 atoms): 74 to 81 s each on one H100.", "HSE06 relaxation of a reaction's end in our DFT code, 2 runs (293 atoms): 29 to 31 s each on one H100.", "HSE06 elastic band in our DFT code (293 atoms): 305 s on one H100.", "HISS single point with a search for lower states in our DFT code, 3 runs (293 atoms): 99 to 130 s each on one H100.", "HISS single point with a search for lower states in our DFT code (289 atoms): 100 s on one H200.", "RPBE single point with a search for lower states in our DFT code, 3 runs (293 atoms): 13 to 21 s each on one H100.", "RPBE single point with a search for lower states in our DFT code (289 atoms): 114 s on 32 vCPUs (AMD EPYC).", "r²SCAN+rVV10 single point with a search for lower states in our DFT code, 3 runs (293 atoms): 15 to 29 s each on one H100.", "r²SCAN+rVV10 single point with a search for lower states in our DFT code (289 atoms): 104 s on 32 vCPUs (AMD EPYC).", "r²SCAN displacements of hydrogen in our DFT code, 3 runs (293 atoms): 737 to 1,643 s each on 16 vCPUs (Intel Xeon)."]}